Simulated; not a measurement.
{"formula": "Ba2Pd3AuGa4", "space_group": "P-4m2", "property": "relaxed structure and formation energy", "method": {"name": "r²SCAN", "program": "dft", "known_error": "On alloys and other crystals with few anions or none in our tests, it missed measured formation enthalpies by 0.05 eV per atom and volumes by 1.5% on average. Its competing phases and elements may have used any of our builds. Put on one zero, their energies agreed within 0.13 meV per atom in nine of ten, but about one magnetic run in fifty ended in another state."}, "notes": ["A learned potential took the relaxation's first steps, and DFT finished it. No distortion of lower symmetry was looked for, except any that an order of spins or orbitals brings, so the crystal may be unstable against one.", "The values with spin–orbit coupling rest on a further run, with no atom moved. All the others leave it out.", "The hull is built from a list of measured and predicted phases of these elements, in the same method. Most of those were relaxed by a learned potential and then loosely by DFT, which in a few left the potential's cell as it was.", "In our tests the cohesive energies of 22 transition metals missed by 0.4 eV per atom on average, and a compound carries its elements' errors in proportion.", "The states at the Fermi level are averaged over about 0.1 eV.", "A label such as Pd1 counts that element's sites, in the structure's order.", "The formation energy is relative to bcc Ba, fcc Pd (ferromagnetic in r²SCAN, unlike the real metal; the moments lower that metal by about 10 meV per Pd atom), fcc Au and α-Ga.", "Our list of phases has no other structure of this formula, so none was compared."], "structure": {"cell": {"a": 4.574, "c": 10.358}, "sites": [["Ba", "2g", 0, 0.5, 0.2489], ["Pd", "1a", 0, 0, 0], ["Pd", "2g", 0, 0.5, 0.6218], ["Au", "1b", 0.5, 0.5, 0], ["Ga", "1c", 0.5, 0.5, 0.5], ["Ga", "1d", 0, 0, 0.5], ["Ga", "2g", 0, 0.5, 0.8796]], "relaxed_in": "r²SCAN", "before_relaxation": {"source": "a calculated one from the Alexandria database", "space_group": "P-4m2", "cell": {"a": 4.61, "c": 10.497}, "sites": [["Ba", "2g", 0, 0.5, 0.2491], ["Pd", "1a", 0, 0, 0], ["Pd", "2g", 0, 0.5, 0.6213], ["Au", "1b", 0.5, 0.5, 0], ["Ga", "1c", 0.5, 0.5, 0.5], ["Ga", "1d", 0, 0, 0.5], ["Ga", "2g", 0, 0.5, 0.8777]]}}, "values": {"formation_energy_eV_per_atom": -0.668, "energy_above_hull_meV_per_atom": 56, "cohesive_energy_eV_per_atom": 3.78, "band_gap_eV": 0.0, "states_at_fermi_level_per_eV_per_atom": 0.52, "unenhanced_sommerfeld_coefficient_mJ_per_K2_per_mol_of_atoms": 1.21, "density_g_per_cm3": 8.2, "volume_Å3_per_atom": 21.68, "magnetic_order": "none", "formation_energy_with_spin_orbit_eV_per_atom": -0.671, "band_gap_with_spin_orbit_eV": 0.0, "states_at_fermi_level_with_spin_orbit_per_eV_per_atom": 0.52, "dimensions_of_bonding": 3, "is_polar": false, "nearest_neighbours_Å": {"Au–Ga": 2.61, "Pd–Ga": 2.61, "Ba–Pd": 3.45}, "neighbours": {"Ba": "6 Pd (2 at 3.45 and 4 at 3.50 Å), 2 Au at 3.45 Å and 8 Ga (4 at 3.46 and 4 at 3.50 Å)", "Pd1": "4 Ga at 2.61 Å, 4 Au at 3.23 Å and 4 Ba at 3.45 Å", "Pd2": "5 Ga (4 at 2.61 and 1 at 2.67 Å) and 4 Ba at 3.50 Å", "Au": "4 Ga at 2.61 Å, 4 Pd at 3.23 Å and 4 Ba at 3.45 Å", "Ga1 and Ga2": "4 Pd at 2.61 Å, 4 Ga at 3.23 Å and 4 Ba at 3.46 Å", "Ga3": "3 Pd (2 at 2.61 and 1 at 2.67 Å), 2 Au at 2.61 Å and 4 Ba at 3.50 Å"}, "lowest_mixture_of_other_formulas": [{"formula": "BaPd3Ga2", "space_group": "Imma", "share_of_atoms": 0.6, "formation_energy_eV_per_atom": -0.776, "structure_is_from": "our own calculations"}, {"formula": "BaAuGa3", "space_group": "Cmcm", "share_of_atoms": 0.25, "formation_energy_eV_per_atom": -0.594, "structure_is_by_analogy": true}, {"formula": "BaAuGa", "space_group": "P2_13", "share_of_atoms": 0.15, "formation_energy_eV_per_atom": -0.738, "structure_is_from": "OQMD"}], "energy_above_that_mixture_meV_per_atom": 56}, "notes_on_the_results": {"notes": ["No lower state came from starting with parallel or opposed spins."]}, "run_times": {"relaxation_and_ground_state": ["The learned potential PET-MAD, first guess at the structure, which DFT may not use (10 atoms): 13 s on 4 vCPUs (AMD EPYC).", "r²SCAN single point, 11 runs: from 14 s (10 atoms, 144 k-points, light settings) to 57 s (20 atoms, 72 k-points, spin-polarised, light settings) on 4 vCPUs (AMD EPYC), summing to 5.0 min.", "r²SCAN single point (20 atoms, 72 k-points, spin-polarised, light settings): 27 s on 16 vCPUs (AMD EPYC).", "r²SCAN relaxation, 2 runs (10 atoms, 5 steps): 17 s (192 k-points) and 19 s (384 k-points) on 16 vCPUs (AMD EPYC).", "r²SCAN single point with band energies (10 atoms, 196 k-points, bands at 121 k-points): 17 s on 16 vCPUs (AMD EPYC).", "r²SCAN single point with density of states (10 atoms, 147 k-points, 1,176-point k-mesh for the density of states): 19 s on 16 vCPUs (AMD EPYC).", "r²SCAN+SOC single point with density of states (10 atoms, 147 k-points, 1,176-point k-mesh for the density of states): 57 s on 16 vCPUs (AMD EPYC).", "Together these used 62 vCPU-minutes."]}}